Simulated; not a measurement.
{"material": "amorphous Si₆₅Sr₃₅ oxide", "nominal_atomic_percent": {"O": 62.26, "Si": 24.53, "Sr": 13.21}, "how_its_cells_were_made": "The learned potential PET-MAD-S 1.6 cooled 6 melts of about 98 atoms (starting temperature 3600 to 4100 K) at 79 to 90 K/ps, with its pressure corrected to DFT's, to 45% of their starting temperature, and then to 300 K in a few ps. VASP, in r²SCAN+rVV10 without spin, then relaxed each glass's atoms and volume at 0 K. Springs kept the hot anions from pairing. So fast a quench leaves more disorder than a real glass has, and the composition may really crystallise or unmix.", "cell": "Number 6 of 6. One cell's values scatter about the glass's.", "atoms_in_the_cell": {"O": 61, "Si": 24, "Sr": 13}, "structure": {"method": "A learned potential's quench, last relaxed in r²SCAN+rVV10 by our DFT code.", "cubic_cell_side_angstrom": 11.209, "positions_angstrom": {"O": [[8.93, 7.81, 2.56], [4.91, 0.76, 0.74], [4.34, 3.27, 4.81], [4.16, 2.96, 9.34], [1.12, 9.28, 5.54], [9.86, 1.83, 8.64], [9.25, 5.79, 7.63], [1.78, 7.46, 7.37], [3.92, 9.15, 5.6], [7.37, 1.08, 8.9], [8.89, 10.51, 2.07], [6.81, 6.59, 0.74], [1.43, 5.72, 9.42], [0.38, 4.92, 6.9], [2.44, 9.78, 3.38], [5.35, 5.23, 9.98], [6.06, 0.8, 5.47], [10.25, 9.89, 10.13], [7.93, 5.65, 9.86], [10.87, 2.91, 4.2], [0.75, 0.57, 2.79], [3.3, 2.04, 7.06], [11.16, 9.23, 2.66], [7.01, 3.29, 5.1], [2.62, 0.2, 5.38], [7.98, 3.57, 8.13], [0.86, 0.85, 7.2], [5.62, 7.59, 3.65], [10.73, 7.25, 5.96], [3.35, 7.97, 1.26], [3.89, 9.64, 10.47], [5.67, 5.53, 5.14], [1.78, 8.25, 10.23], [3.04, 10.85, 8.05], [9.35, 4.49, 2.52], [0.47, 5.22, 3.51], [6.13, 7.56, 9.51], [7.44, 1.31, 1.48], [9.97, 4.2, 9.75], [3.15, 6.37, 4.46], [0.98, 3.25, 8.81], [8.47, 1.56, 6.46], [9.16, 9.74, 4.51], [10.93, 9.12, 7.77], [0.6, 6.43, 0.62], [2.81, 3.23, 2.73], [8.46, 8.53, 8.65], [4.75, 5.29, 2.71], [6.98, 9.85, 10.47], [5.45, 2.82, 2.32], [1.75, 10.1, 0.87], [9.54, 5.08, 5.11], [2.86, 4.54, 7.56], [11.13, 1.92, 10.85], [3.9, 4.0, 0.56], [6.19, 2.92, 11.02], [6.36, 10.63, 3.04], [5.34, 3.79, 7.15], [8.22, 1.19, 3.95], [6.09, 9.55, 7.91], [10.55, 7.3, 9.71]], "Si": [[10.01, 8.73, 9.07], [4.9, 3.8, 10.53], [5.56, 3.94, 5.53], [7.35, 1.69, 5.26], [0.61, 8.23, 6.7], [10.33, 4.38, 3.8], [0.83, 6.92, 10.34], [8.76, 4.8, 8.8], [4.66, 6.34, 4.03], [1.18, 10.31, 2.4], [2.42, 0.66, 6.98], [2.6, 9.78, 5.03], [6.95, 8.96, 9.13], [9.51, 9.23, 3.04], [10.27, 5.77, 6.38], [4.16, 3.88, 2.19], [6.52, 6.28, 10.41], [7.7, 0.23, 2.72], [2.78, 8.95, 0.16], [1.37, 4.71, 8.2], [5.96, 1.88, 1.07], [10.82, 2.79, 9.55], [8.33, 1.97, 8.04], [3.93, 3.32, 7.77]], "Sr": [[1.05, 11.0, 9.55], [2.08, 4.16, 4.96], [5.7, 8.85, 1.33], [6.4, 9.52, 5.36], [0.64, 2.75, 1.85], [4.29, 1.05, 3.73], [1.58, 7.14, 2.77], [5.12, 0.26, 9.45], [8.75, 0.31, 10.81], [7.5, 5.9, 3.34], [10.64, 0.61, 5.14], [9.43, 6.23, 0.73], [3.81, 8.43, 8.11]]}}, "density": {"method": "The volume that VASP's r²SCAN+rVV10 gave after the learned potential's quench.", "known_error": "It was 4% from the measured density (root mean square) in 45 oxide glasses and dense films.", "g_per_cm3": 3.29}, "thermal_conductivity": {"method": "Calculated by the harmonic theory of Allen and Feldman, in r²SCAN+rVV10 without spin, by our plane-wave PAW DFT code. That relaxed the cell's atoms again at its volume, to 0.003 eV/Å, and found its force constants by perturbation theory, at 500 eV and Γ. They were interpolated to 4×4×4 wavevectors, with the long-ranged forces of the Born charges. A mode's diffusivity sums its couplings to the others by the heat flux, and we gave that sum's delta function a Gaussian's standard deviation of 1.3 meV, which is four spacings of the lower half of the modes. The modes have Bose–Einstein statistics, and the structure is frozen at every temperature. Anharmonicity, the long free paths of sound waves, any electrons' heat and a film's interfaces are left out.", "known_error": "It usually reads low, and it failed its check on films. For about 55 bulk oxide glasses at room temperature, it gave a median 0.8 of the measured value, and 0.65 to 1.1 for eight in ten. About a quarter of those were measured as diffusivities, which we multiplied by our own heat capacities. For 19 oxide and nitride films the median was 0.8 too, but that range was 0.5 to 1.6, and it predicted the changes between one laboratory's films no better than assuming none. In–Zn and In–Ga–Zn oxides read 0.45 to 0.75, and no oxide of Hf or Zr could be checked. Other temperatures are nearly unchecked, and the cold values can be much lower still, as Si₃N₄'s was at 100 K.", "at_300_k_w_per_m_k": 0.627, "along_x_y_and_z_at_300_k_w_per_m_k": [0.599, 0.592, 0.689], "by_temperature_w_per_m_k": {"100 K": 0.36, "150 K": 0.466, "200 K": 0.537, "250 K": 0.588, "300 K": 0.627, "400 K": 0.68, "500 K": 0.714, "600 K": 0.736}}, "dielectric_response": {"method": "Perturbation theory in r²SCAN+rVV10 by our DFT code, on a shifted 2×2×2 mesh, with the ions' part from the harmonic modes at Γ. One soft mode can dominate that part in a cell.", "known_error": "These weren't themselves checked against measurements. In 356 oxide cells both constants were a median 2% above those of a method in VASP, whose static constant erred by about 25% against measured oxides. That one was 1.6 to 1.8 times too high for five of nine films with much La or Zr, and only 0.4 to 0.6 of the four highest measured constants, those of Nb₂O₅, SrTa₂O₆, LaLuO₃ and a bismuth borate.", "electronic_dielectric_constant": 2.56, "static_dielectric_constant": 7.57, "mean_born_charges_e": {"O": -1.73, "Si": 3.08, "Sr": 2.41}}, "run_times": ["r²SCAN+rVV10 relaxation, perturbation theory with a field and Allen–Feldman sums in our DFT code (98 atoms): 442 s on 16 vCPUs (AMD EPYC)."]}